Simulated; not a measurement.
{"formula": "BiInGeO5", "space_group": "C2/c", "property": "Bader charges", "method": {"name": "r²SCAN, with Bader's analysis of the density", "program": "our DFT code", "known_error": "In our tests on over 100 crystals, our DFT code's and VASP's mean charges of an element differed by 0.01 e in the median, and by about 0.3 e at most, in perchlorates, where our DFT code's match a calculation with all the electrons."}, "notes": ["Sites are numbered by element in the order of the structure's list, and are given only where an element's atoms differ by 0.05 e or more.", "A Bader charge is not an oxidation state: in a salt it's usually smaller, and in an alloy it also counts how the atoms share the space.", "Our own script averages the atoms' charges, and gives any maximum of the density on a bond between two like atoms of a non-metal or metalloid to those atoms.", "The values leave out spin–orbit coupling.", "The remaining notes are on the crystal's structure and ground state.", "With spin–orbit coupling a gap in r²SCAN is usually too narrow, so it needn't be nearer the real one than the gap without."], "structure": {"cell": {"a": 6.829, "b": 9.522, "c": 7.223, "beta": 112.88}, "sites": [["Bi", "4e", 0, 0.3184, 0.25], ["In", "4a", 0, 0, 0], ["Ge", "4e", 0, 0.6741, 0.25], ["O", "4e", 0, 0.0971, 0.25], ["O", "8f", 0.1184, 0.2183, 0.6192], ["O", "8f", 0.177, 0.4317, 0.9387]], "relaxed_in": "r²SCAN", "starting_structure": "a calculated one from the Alexandria database"}, "values": {"mean_charges_e": {"Bi": 2.02, "In": 2.02, "Ge": 2.43, "O": -1.29}, "charges_of_unlike_sites_e": {"O1": -1.26, "O2": -1.3, "O3": -1.31}, "mean_basin_volumes_Å3": {"Bi": 18.3, "In": 11.5, "Ge": 8.0, "O": 14.1}}, "ground_state": {"method": "r²SCAN", "program": "our DFT code", "energy_above_hull_meV_per_atom": 50, "magnetic_order": "none"}, "notes_on_the_results": {"notes": ["The remaining notes are on the crystal's structure and ground state.", "Without spin–orbit coupling, a wide gap in r²SCAN of an oxide of Bi is typically within about 10% of the measured edge of absorption."]}, "run_times": {"this_property": ["Our DFT code, r²SCAN single point with Bader charges (16 atoms, 175 k-points): 10 s on 16 vCPUs (AMD EPYC)."]}}